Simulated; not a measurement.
{"formula": "Ag4(SO4)Te", "space_group": "P2_13", "property": "Raman spectrum", "method": {"name": "harmonic modes at Γ, from force constants, Born charges and Raman tensors by perturbation theory in r²SCAN, with Placzek's formula for a powder's areas at 532 nm and 300 K, off resonance", "program": "The DFT code, with our own scripts for the modes, their symmetries and their areas", "known_error": "In our tests on 40 insulators, half of 110 measured Raman lines were met within 1.4%, and nine in ten within 7%; the line of largest area was the one that is measured strongest in 8 of 10 crystals (whose spectra we took from memory), and no efficiency was set against a measured one."}, "notes": ["Strongest means of largest area. Widths aren't calculated, and a narrow line may stand taller.", "Only a few kinds of bond are examined in naming a mode's motion, so it may also stretch others.", "Stability away from Γ wasn't calculated.", "The values leave out spin–orbit coupling.", "The remaining notes are on the crystal's structure and ground state.", "r²SCAN puts Cu's and Ag's filled d levels too high, so such a compound's gap is typically 0.8 to 1.5 eV too narrow, and can close."], "caution": "Some of these results are doubtful; see the notes after them.", "values": {"lines_allowed_by_symmetry": 49, "strongest_line_cm-1": 51, "strongest_line_percent_of_area": 17, "strongest_line_efficiency_1e-9_per_cm_per_sr": 690, "total_efficiency_1e-9_per_cm_per_sr": 4200, "lines": [{"frequency_cm-1": 29, "symmetry": "T", "area_percent_of_strongest": null, "kinetic_energy_and_motion": "Ag 91%"}, {"frequency_cm-1": 33, "symmetry": "E", "area_percent_of_strongest": null, "kinetic_energy_and_motion": "Ag 88%"}, {"frequency_cm-1": 40, "symmetry": "A", "area_percent_of_strongest": null, "kinetic_energy_and_motion": "Ag 78%"}, {"frequency_cm-1": 41, "symmetry": "T", "area_percent_of_strongest": null, "kinetic_energy_and_motion": "Ag 97%"}, {"frequency_cm-1": 43, "symmetry": "A", "area_percent_of_strongest": null, "kinetic_energy_and_motion": "Ag 64%, Te 34%"}, {"frequency_cm-1": 46, "symmetry": "E", "area_percent_of_strongest": null, "kinetic_energy_and_motion": "Ag 86%"}, {"frequency_cm-1": 46, "symmetry": "T", "area_percent_of_strongest": null, "kinetic_energy_and_motion": "Ag 76%"}, {"frequency_cm-1": 51, "symmetry": "T", "area_percent_of_strongest": 100, "kinetic_energy_and_motion": "Ag 79%"}, {"frequency_cm-1": 57, "symmetry": "T", "area_percent_of_strongest": "<1", "kinetic_energy_and_motion": "Ag 78%, Te 16%"}, {"frequency_cm-1": 63, "symmetry": "E", "area_percent_of_strongest": 99, "kinetic_energy_and_motion": "Ag 55%, Te 37%"}, {"frequency_cm-1": 73, "symmetry": "A", "area_percent_of_strongest": 39, "kinetic_energy_and_motion": "Ag 81%"}, {"frequency_cm-1": 77, "symmetry": "T", "area_percent_of_strongest": 13, "kinetic_energy_and_motion": "Ag 59%, Te 38%"}, {"frequency_cm-1": 81, "symmetry": "T", "area_percent_of_strongest": 5, "kinetic_energy_and_motion": "Ag 50%, O 39%"}, {"frequency_cm-1": 85, "symmetry": "E", "area_percent_of_strongest": 6, "kinetic_energy_and_motion": "Ag 54%, O 35%"}, {"frequency_cm-1": 87, "symmetry": "T", "area_percent_of_strongest": 15, "kinetic_energy_and_motion": "Ag 60%, O 34%"}, {"frequency_cm-1": 93, "symmetry": "T", "area_percent_of_strongest": 8, "kinetic_energy_and_motion": "Ag 66%, O 29%"}, {"frequency_cm-1": 98, "symmetry": "T", "area_percent_of_strongest": 1, "kinetic_energy_and_motion": "O 47%, Ag 39%"}, {"frequency_cm-1": 107, "symmetry": "T", "area_percent_of_strongest": 5, "kinetic_energy_and_motion": "Ag 80%"}, {"frequency_cm-1": 110, "symmetry": "A", "area_percent_of_strongest": 2, "kinetic_energy_and_motion": "O 81%, Ag 18%; turns SO₄ groups"}, {"frequency_cm-1": 118, "symmetry": "T", "area_percent_of_strongest": 15, "kinetic_energy_and_motion": "Ag 53%, O 34%"}, {"frequency_cm-1": 120, "symmetry": "T", "area_percent_of_strongest": 1, "kinetic_energy_and_motion": "Te 67%, Ag 23%"}, {"frequency_cm-1": 122, "symmetry": "E", "area_percent_of_strongest": "<1", "kinetic_energy_and_motion": "Ag 59%, O 31%"}, {"frequency_cm-1": 122, "symmetry": "T", "area_percent_of_strongest": 9, "kinetic_energy_and_motion": "Ag 57%, O 32%"}, {"frequency_cm-1": 142, "symmetry": "A", "area_percent_of_strongest": 97, "kinetic_energy_and_motion": "Ag 68%"}, {"frequency_cm-1": 145, "symmetry": "T", "area_percent_of_strongest": 28, "kinetic_energy_and_motion": "Ag 70%"}, {"frequency_cm-1": 149, "symmetry": "T", "area_percent_of_strongest": 5, "kinetic_energy_and_motion": "Ag 43%, Te 42%"}, {"frequency_cm-1": 151, "symmetry": "A", "area_percent_of_strongest": 2, "kinetic_energy_and_motion": "Ag 45%, Te 38%"}, {"frequency_cm-1": 151, "symmetry": "E", "area_percent_of_strongest": 32, "kinetic_energy_and_motion": "Te 45%, Ag 44%"}, {"frequency_cm-1": 163, "symmetry": "T", "area_percent_of_strongest": 2, "kinetic_energy_and_motion": "Ag 49%, Te 39%"}, {"frequency_cm-1": 174, "symmetry": "T", "area_percent_of_strongest": "<1", "kinetic_energy_and_motion": "O 67%, Ag 17%; stretches Ag–O"}, {"frequency_cm-1": 175, "symmetry": "E", "area_percent_of_strongest": 12, "kinetic_energy_and_motion": "O 74%; turns SO₄ groups"}, {"frequency_cm-1": 180, "symmetry": "T", "area_percent_of_strongest": 6, "kinetic_energy_and_motion": "O 53%, Ag 27%, S 18%; stretches Ag–O"}, {"frequency_cm-1": 189, "symmetry": "A", "area_percent_of_strongest": "<1", "kinetic_energy_and_motion": "Ag 46%, O 42%; stretches Ag–O"}, {"frequency_cm-1": 195, "symmetry": "T", "area_percent_of_strongest": "<1", "kinetic_energy_and_motion": "O 73%, Ag 18%; turns SO₄ groups"}, {"frequency_cm-1": 438, "symmetry": "E", "area_percent_of_strongest": 6, "kinetic_energy_and_motion": "O 99%; bends SO₄ groups"}, {"frequency_cm-1": 438, "symmetry": "T", "area_percent_of_strongest": 2, "kinetic_energy_and_motion": "O 99%; bends SO₄ groups"}, {"frequency_cm-1": 441, "symmetry": "T", "area_percent_of_strongest": 1, "kinetic_energy_and_motion": "O 99%; bends SO₄ groups"}, {"frequency_cm-1": 578, "symmetry": "T", "area_percent_of_strongest": "<1", "kinetic_energy_and_motion": "O 76%, S 24%; bends SO₄ groups"}, {"frequency_cm-1": 579, "symmetry": "E", "area_percent_of_strongest": "<1", "kinetic_energy_and_motion": "O 77%, S 23%; bends SO₄ groups"}, {"frequency_cm-1": 580, "symmetry": "T", "area_percent_of_strongest": "<1", "kinetic_energy_and_motion": "O 77%, S 23%; bends SO₄ groups"}, {"frequency_cm-1": 612, "symmetry": "T", "area_percent_of_strongest": 3, "kinetic_energy_and_motion": "O 78%, S 22%; bends SO₄ groups"}, {"frequency_cm-1": 613, "symmetry": "A", "area_percent_of_strongest": 2, "kinetic_energy_and_motion": "O 77%, S 23%; bends SO₄ groups"}, {"frequency_cm-1": 954, "symmetry": "T", "area_percent_of_strongest": "<1", "kinetic_energy_and_motion": "O 99%; stretches S–O symmetrically"}, {"frequency_cm-1": 956, "symmetry": "A", "area_percent_of_strongest": 35, "kinetic_energy_and_motion": "O 99%; stretches S–O symmetrically"}, {"frequency_cm-1": 1020, "symmetry": "T", "area_percent_of_strongest": 3, "kinetic_energy_and_motion": "O 56%, S 44%; stretches S–O antisymmetrically"}, {"frequency_cm-1": 1020, "symmetry": "E", "area_percent_of_strongest": "<1", "kinetic_energy_and_motion": "O 56%, S 44%; stretches S–O antisymmetrically"}, {"frequency_cm-1": 1043, "symmetry": "T", "area_percent_of_strongest": 20, "kinetic_energy_and_motion": "O 56%, S 44%; stretches S–O antisymmetrically"}, {"frequency_cm-1": 1120, "symmetry": "A", "area_percent_of_strongest": "<1", "kinetic_energy_and_motion": "O 56%, S 44%; stretches S–O antisymmetrically"}, {"frequency_cm-1": 1127, "symmetry": "T", "area_percent_of_strongest": 20, "kinetic_energy_and_motion": "O 56%, S 44%; stretches S–O antisymmetrically"}], "optical_modes_by_where_symmetry_allows_them": {"Raman": "10A + 10E", "Raman and infrared": "29T"}, "mean_electronic_permittivity": 6.35}, "structure": {"cell": {"a": 8.741}, "sites": [["Ag", "4a", -0.0093, -0.0093, -0.0093], ["Ag", "12b", 0.0256, 0.0976, 0.2919], ["Te", "4a", 0.6791, 0.6791, 0.6791], ["S", "4a", 0.3737, 0.3737, 0.3737], ["O", "4a", 0.2769, 0.2769, 0.2769], ["O", "12b", 0.0395, 0.5127, 0.7799]], "relaxed_in": "r²SCAN", "starting_structure": "a calculated one from the Materials Project"}, "ground_state": {"method": "r²SCAN", "program": "dft", "energy_above_hull_meV_per_atom": 0, "magnetic_order": "none"}, "notes_on_the_results": {"notes": ["Its lines under 50 cm⁻¹ aren't counted among the strongest, in the shares or in the efficiencies. They lie close to the laser's own line, and their areas go nearly as the inverse square of an unsure frequency. As calculated, and in percent of the strongest line above 50 cm⁻¹, those areas are 8 at 29, 25 at 33, 10 at 40, 44 at 41, 130 at 43, 78 at 46 and 3 at 46 cm⁻¹.", "The line at 63 cm⁻¹ is 99% as strong as the strongest, so a small error could make them change places.", "For the three strongest lines above 50 cm⁻¹, the sites with at least 15% of the kinetic energy are: Ag2 (40%) and Ag1 (39%) in the T line at 51 cm⁻¹; Ag2 (52%) and Te (37%) in the E line at 63 cm⁻¹; Ag1 (48%) and Ag2 (20%) in the A line at 142 cm⁻¹. An element's sites are numbered in the structure's order.", "With a least direct gap of only 1.35 eV in r²SCAN, the Raman strengths are rough, and in our test a gap of 1.2 eV gave ZnO the wrong strongest line. They grow fast as a gap narrows, so any error in the gap shows in them, and a laser of 2.33 eV that is near the real gap, or above it, gives other strengths, by resonance.", "Polar modes are given at their transverse frequencies, with only the Raman area that is scattered within about 15 cm⁻¹ of those. Their longitudinal and oblique waves scatter at other frequencies, up to 1139 cm⁻¹, and are left out of the lines, the total and the shares.", "The remaining notes are on the crystal's structure and ground state.", "The crystal's relaxation moved far from the starting structure."]}, "run_times": {"this_property": ["r²SCAN DFPT Γ-point phonons, permittivity and Born charges with their ground state (40 atoms, 32 k-points, further k-points of its own for the field's response): 13 s on one H100 GPU.", "r²SCAN DFPT Raman tensors and χ⁽²⁾ with their ground state (40 atoms, 3×3×3 k-mesh, further k-points of its own for the field's response): 26 min on 16 vCPUs (Intel Xeon).", "Together these used 7.0 vCPU-hours and 13 s of an H100."]}}